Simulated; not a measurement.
{"formula": "Rh2Si", "space_group": "Pnma", "property": "vacancy", "of": {"defect": "Si vacancy", "charge": 0}, "method": {"name": "r²SCAN supercell, relaxed in a fixed cell", "program": "dft", "known_error": "In 25 pure metals the vacancy's energy was 0.3 eV from the measured one on average and up to 1.1 eV off; no alloy or metallic compound was checked, and of magnetic compounds only two oxides, whose O vacancies were 0.3 and 0.9 eV too high."}, "notes": ["It is in a supercell of 72 atoms that repeats every 10.0 Å.", "In the compound the chemical potential of Si is at most its element's, and wherever it is lower, the vacancy costs less by as much."], "structure": {"cell": {"a": 5.455, "b": 3.922, "c": 7.364}, "sites": [["Rh", "4c", 0.0269, 0.25, 0.1962], ["Rh", "4c", 0.1588, 0.25, 0.5697], ["Si", "4c", 0.2233, 0.25, 0.8935]], "relaxed_in": "r²SCAN", "starting_structure": "a calculated one from the Materials Project"}, "values": {"formation_energy_with_its_atom_put_in_its_element_eV": 3.65, "the_same_with_no_atom_moved_eV": 3.87, "element_as": "Si (space group Fd-3m)", "change_of_net_moment_muB": 0.0}, "ground_state": {"method": "r²SCAN", "program": "dft", "energy_above_hull_meV_per_atom": 0, "magnetic_order": "none"}, "notes_on_the_results": {"notes": ["Relaxing moves the nearest atoms: 9 Rh by between 0.13 Å inwards and 0.05 Å outwards.", "A learned potential (PET-OMat) gave DFT its first guess, and found no other low minimum by pushing the atoms around this vacancy."]}, "run_times": {"this_property": ["The learned potential PET-OMat, relaxations of a supercell with a vacancy (71 atoms, 1 defect position): 29 s on 16 vCPUs (AMD EPYC).", "r²SCAN relaxation in a fixed cell, 2 runs (18 k-points, 5 steps): 77 s (71 atoms) and 87 s (72 atoms) on 16 vCPUs (AMD EPYC).", "r²SCAN single point, 5 runs: from 41 s (12 atoms, 1,080 k-points) to 5.3 min (71 atoms, 180 k-points) on 16 vCPUs (AMD EPYC), summing to 11 min.", "r²SCAN single point (12 atoms, 108 k-points): 22 s on 4 vCPUs (AMD EPYC).", "Together these used 3.7 vCPU-hours.", "Its runs, timed or not, include those on the perfect crystal, but not any shared ones behind its element's energy."]}}